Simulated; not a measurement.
{"formula": "C9H11NOS", "space_group": "P-1", "property": "orbital make-up of the electronic states", "method": {"name": "r²SCAN+rVV10, with Löwdin's projections of the states", "program": "our DFT code", "known_error": "In our tests on 61 crystals, our DFT code and VASP agreed within 0.05 eV on a centre and 1 point on a share nine times in ten, but another choice of orbitals often changes a share by 10 to 60% of itself, and typically moves a centre by 0.1 eV, or by 0.3 for an early metal's d and 0.7 for a metal's p."}, "notes": ["Our DFT code projects the states on free atoms' orbitals, made orthogonal by Löwdin's method, and our own script averages over energy, so counts and shares are approximate.", "A shell's centre is the mean energy of the middle 80% of its filled states, over all its element's atoms, and its marks are the means around their 10% and 90% points. Its count includes its share of the bonds, so a formally empty shell has one too.", "What a shell has below the lowest energy that is counted, as in the 2s bands of N, O and F, is left out, so its count can be short.", "Energies are from the valence-band top, and states are counted down to −12 eV. A shell may have gaps between its marks, so its centre is a mean and needn't be a level. Weight in a distant band can pull a mark far out, and the centre too.", "The shares of the highest filled and the lowest empty state are means over any states that are degenerate with them. Those within 0.3 eV can differ, since a flatter band nearby can outweigh that state.", "The rest of the states lies in shells that aren't named, such as most elements' outer s, or in no orbital, as between the atoms.", "The remaining notes are on the crystal's structure and ground state.", "In a crystal of molecules, the gap in r²SCAN+rVV10 was typically 35 to 45% narrower than by G₀W₀ in our tests."], "values": {"filled_shells": {"C 2p": {"electrons_per_atom": 2.8, "centre_eV": -4.33, "lower_mark_eV": -8.4, "upper_mark_eV": -1.6}, "H 1s": {"electrons_per_atom": 0.7, "centre_eV": -4.53, "lower_mark_eV": -9.3, "upper_mark_eV": -1.9}, "O 2p": {"electrons_per_atom": 4.6, "centre_eV": -3.28, "lower_mark_eV": -6.8, "upper_mark_eV": -0.4}, "N 2p": {"electrons_per_atom": 3.5, "centre_eV": -3.24, "lower_mark_eV": -4.6, "upper_mark_eV": -1.6}, "S 3p": {"electrons_per_atom": 3.7, "centre_eV": -3.74, "lower_mark_eV": -7.9, "upper_mark_eV": -0.2}}, "shares_within_0.3_eV_of_the_valence_band_top_percent": {"C 2p": 45, "S 3p": 31, "O 2p": 11, "N 2p": 7, "H 1s": 4, "the rest": 2}, "shares_within_0.3_eV_of_the_conduction_band_bottom_percent": {"C 2p": 67, "O 2p": 18, "S 3p": 5, "N 2p": 3, "H 1s": 2, "the rest": 5}, "shares_of_the_highest_filled_state_percent": {"C 2p": 46, "S 3p": 34, "O 2p": 9, "N 2p": 7, "H 1s": 4, "the rest": 1}, "shares_of_the_lowest_empty_state_percent": {"C 2p": 68, "O 2p": 19, "S 3p": 3, "H 1s": 3, "N 2p": 1, "the rest": 6}}, "structure": {"cell": {"a": 5.855, "b": 7.816, "c": 9.953, "alpha": 102.03, "beta": 93.68, "gamma": 104.3}, "sites": [["C", "2i", 0.0509, 0.3805, 0.1608], ["C", "2i", 0.0542, 0.1256, 0.2844], ["C", "2i", 0.077, 0.3244, 0.2989], ["C", "2i", 0.1223, 0.9764, 0.6629], ["C", "2i", 0.2234, 0.0372, 0.2162], ["C", "2i", 0.2695, 0.3962, 0.0842], ["C", "2i", 0.3445, 0.2218, 0.0398], ["C", "2i", 0.3967, 0.2357, 0.5817], ["C", "2i", 0.427, 0.1473, 0.1606], ["H", "2i", 0.0142, 0.5133, 0.1827], ["H", "2i", 0.0572, 0.6389, 0.6378], ["H", "2i", 0.1029, 0.7146, 0.9071], ["H", "2i", 0.1988, 0.1174, 0.9719], ["H", "2i", 0.2491, 0.4032, 0.3569], ["H", "2i", 0.2487, 0.9176, 0.6078], ["H", "2i", 0.2355, 0.4461, -0.0079], ["H", "2i", 0.4188, 0.5002, 0.1497], ["H", "2i", 0.4913, 0.2462, 0.9775], ["H", "2i", 0.5287, 0.2608, 0.2441], ["H", "2i", 0.4583, 0.9402, 0.8723], ["O", "2i", 0.1924, 0.872, 0.2032], ["N", "2i", 0.4464, 0.7337, 0.483], ["S", "2i", 0.1614, 0.2087, 0.675]], "relaxed_in": "r²SCAN+rVV10", "starting_structure": "a measured one from the Crystallography Open Database"}, "ground_state": {"method": "r²SCAN+rVV10", "program": "our DFT code", "energy_above_hull_meV_per_atom": 218, "magnetic_order": "none"}, "notes_on_the_results": {"notes": ["The remaining notes are on the crystal's structure and ground state.", "Its volume ends 8% smaller than in the measured structure from which it began. The calculation leaves out thermal and zero-point expansion."]}, "run_times": {"this_property": ["Our DFT code, r²SCAN+rVV10 single point with density of states (46 atoms, 60 k-points, 480-point k-mesh for the density of states): 2.0 min on 16 vCPUs (Intel Xeon)."]}}